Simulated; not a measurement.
{"formula": "NiRh2Zn", "space_group": "P4/mmm", "property": "Bader charges", "method": {"name": "r²SCAN, with Bader's analysis of the density", "program": "our DFT code", "known_error": "In our tests on over 100 crystals, our DFT code's and VASP's mean charges of an element differed by 0.01 e in the median, and by about 0.3 e at most, in perchlorates, where our DFT code's match a calculation with all the electrons."}, "notes": ["A Bader charge is not an oxidation state: in a salt it's usually smaller, and in an alloy it also counts how the atoms share the space.", "Our own script averages the atoms' charges, and gives any maximum of the density on a bond between two like atoms of a non-metal or metalloid to those atoms.", "Electrons between the atoms, as in an electride, count as an atom's unless the density has a maximum there.", "The remaining notes are on the crystal's structure and ground state.", "r²SCAN can give a metal moments that are too large, or that the real one lacks, and can choose the wrong order."], "values": {"mean_charges_e": {"Ni": 0.25, "Rh": -0.36, "Zn": 0.48}, "mean_basin_volumes_Å3": {"Ni": 10.4, "Rh": 15.4, "Zn": 10.0}}, "structure": {"cell": {"a": 4.146, "c": 2.982}, "sites": [["Ni", "1a", 0, 0, 0], ["Rh", "2e", 0, 0.5, 0.5], ["Zn", "1c", 0.5, 0.5, 0]], "relaxed_in": "r²SCAN", "starting_structure": "a calculated one from the Alexandria database"}, "ground_state": {"method": "r²SCAN", "program": "our DFT code", "energy_above_hull_meV_per_atom": 50, "magnetic_order": "antiferromagnetic"}, "notes_on_the_results": {"notes": ["The remaining notes are on the crystal's structure and ground state.", "Another structure of this formula, one built by analogy with a form of FeRh₂Zn, in space group Fm-3m, lies 21 meV per atom below the crystal."]}, "run_times": {"this_property": ["Our DFT code, r²SCAN single point with Bader charges (8 atoms, 792 k-points, spin-polarised): 91 s on 4 vCPUs (Intel Xeon)."]}}